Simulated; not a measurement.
{"formula": "ZrO", "space_group": "P-62m", "property": "band gap", "method": {"name": "HSE06, without phonons or spin–orbit coupling", "program": "dft", "known_error": "In our tests HSE06 closed several narrow gaps, of up to 0.3 eV, and an optical one of 0.75 eV. A zero can also be false where the real crystal has a lower symmetry."}, "notes": ["The calculation keeps the crystal's symmetry, so it could miss a gap that needs orbitals or charges to order, or atoms to pair."], "caution": "The crystal's structure or ground state is in some doubt; see the notes after the results.", "values": {"band_gap_eV": 0.0}, "structure": {"cell": {"a": 5.285, "c": 3.192}, "sites": [["Zr", "1a", 0, 0, 0], ["Zr", "2d", "1/3", "2/3", 0.5], ["O", "3f", 0.4057, 0, 0]], "relaxed_in": "r²SCAN", "starting_structure": "a calculated one from the Materials Cloud three-dimensional crystals database, as copied in the data set Massive Atomic Diversity"}, "ground_state": {"method": "r²SCAN", "program": "dft", "energy_above_hull_meV_per_atom": 0, "band_gap_eV": 0.0, "magnetic_order": "none"}, "notes_on_the_results": {"notes": ["The valence and conduction bands overlap, by at least 0.16 eV.", "The remaining notes are on the crystal's structure and ground state.", "The ground state's bands, in r²SCAN, touch or overlap only slightly, and that functional can close a real gap."]}, "run_times": {"this_property": ["HSE06 single point with band energies (6 atoms, 225 k-points, bands at 1 k-point): 12 s on 16 vCPUs (AMD EPYC)."]}}